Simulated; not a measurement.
{"formula": "NiS6F2", "space_group": "C2/m", "property": "orbital make-up of the electronic states", "method": {"name": "r²SCAN+rVV10, with Löwdin's projections of the states", "program": "our DFT code", "known_error": "In our tests on 61 crystals, our DFT code and VASP agreed within 0.05 eV on a centre and 1 point on a share nine times in ten, but another choice of orbitals often changes a share by 10 to 60% of itself, and typically moves a centre by 0.1 eV, or by 0.3 for an early metal's d and 0.7 for a metal's p."}, "notes": ["Our DFT code projects the states on free atoms' orbitals, made orthogonal by Löwdin's method, and our own script averages over energy, so counts and shares are approximate.", "A shell's centre is the mean energy of the middle 80% of its filled states, over all its element's atoms, and its marks are the means around their 10% and 90% points. Its count includes its share of the bonds, so a formally empty shell has one too.", "What a shell has below the lowest energy that is counted, as in the 2s bands of N, O and F, is left out, so its count can be short.", "Energies are from the valence-band top, and states are counted down to −12 eV. A shell may have gaps between its marks, so its centre is a mean and needn't be a level. Weight in a distant band can pull a mark far out, and the centre too.", "The shares of the highest filled and the lowest empty state are means over any states that are degenerate with them. Those within 0.3 eV can differ, since a flatter band nearby can outweigh that state.", "The rest of the states lies in shells that aren't named, such as most elements' outer s, or in no orbital, as between the atoms. Most metals' empty p shells aren't projected on, so their neighbours' counts and shares take in part of that weight.", "The remaining notes are on the crystal's structure and ground state.", "Without a U, the gap in r²SCAN+rVV10 of a compound with moments on an open d shell can be several times too narrow.", "r²SCAN+rVV10 can choose the wrong magnetic order, or give one to a crystal that really has none."], "values": {"filled_shells": {"Ni 3d": {"electrons_per_atom": 8.3, "centre_eV": -2.73, "lower_mark_eV": -5.2, "upper_mark_eV": -1.6}, "S 3p": {"electrons_per_atom": 3.7, "centre_eV": -3.88, "lower_mark_eV": -6.9, "upper_mark_eV": -0.9}, "F 2p": {"electrons_per_atom": 5.7, "centre_eV": -3.83, "lower_mark_eV": -5.5, "upper_mark_eV": -2.1}}, "shares_within_0.3_eV_of_the_valence_band_top_percent": {"S 3p": 88, "Ni 3d": 2, "F 2p": 1, "the rest": 9}, "shares_within_0.3_eV_of_the_conduction_band_bottom_percent": {"Ni 3d": 64, "S 3p": 22, "F 2p": 5, "the rest": 9}, "shares_of_the_highest_filled_state_percent": {"S 3p": 88, "Ni 3d": 2, "F 2p": 1, "the rest": 9}, "shares_of_the_lowest_empty_state_percent": {"Ni 3d": 59, "S 3p": 27, "F 2p": 4, "the rest": 10}}, "structure": {"cell": {"a": 8.356, "b": 10.704, "c": 3.475, "beta": 92.2}, "sites": [["Ni", "2a", 0, 0, 0], ["S", "4i", 0.2809, 0, 0.1286], ["S", "8j", 0.1111, 0.3466, 0.1308], ["F", "4h", 0, 0.1131, 0.5]], "relaxed_in": "r²SCAN+rVV10", "starting_structure": "a calculated one from the Alexandria database"}, "ground_state": {"method": "r²SCAN+rVV10", "program": "our DFT code", "energy_above_hull_meV_per_atom": 212, "magnetic_order": "antiferromagnetic"}, "run_times": {"this_property": ["Our DFT code, r²SCAN+rVV10 single point with density of states (18 atoms, 4×4×4 k-mesh, 9×9×9 k-mesh for the density of states, spin-polarised): 2.1 min on 16 vCPUs (Intel Xeon)."]}}